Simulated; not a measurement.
{"formula": "TiAu", "space_group": "P4/nmm", "property": "relaxed structure and ground state", "method": {"name": "r²SCANh", "program": "dft", "in_general": "The crystal is relaxed with density functional theory in a plane-wave PAW code, using r²SCANh, a hybrid of r²SCAN with a tenth of exact exchange, with spin. DFT starts from a learned potential's guess (PET-MAD or PET-OMat) where that lies near the starting structure, and from the starting structure too where the guess goes far. A few collinear magnetic orders are tried wherever a moment survives, and the relaxation keeps the starting symmetry unless such an order lowers it. All this is at 0 K, for perfectly ordered crystals, without zero-point energy, spin–orbit coupling, a Hubbard U or long-range dispersion forces. Here r²SCAN relaxes each crystal first and searches its magnetic orders. r²SCANh then relaxes it again on a coarser k-mesh, and its energy is corrected to the usual mesh by the change that r²SCAN shows between the two. That leaves an error of about 2 meV per atom in an insulator, and up to 20 in a metal. Where both functionals give a crystal no moments and a gap of over 0.15 eV, and r²SCAN shows that the coarser mesh displaces its structure, that is corrected in the same way."}, "notes": ["r²SCANh began from r²SCAN's result, and ran on a coarser k-mesh. Its energy is corrected to the usual mesh by the change that r²SCAN shows between the two, which in a metal leaves it uncertain by 5 to 20 meV per atom."], "structure": {"origin_choice": 2, "cell": {"a": 3.307, "c": 6.113}, "sites": [["Ti", "2c", 0.25, 0.25, 0.1366], ["Au", "2c", 0.25, 0.25, 0.6387]], "relaxed_in": "r²SCANh", "starting_structure": "a calculated one from the Materials Project", "before_relaxation": {"space_group": "P4/nmm", "origin_choice": 2, "cell": {"a": 3.322, "c": 6.103}, "sites": [["Ti", "2c", 0.25, 0.25, 0.1355], ["Au", "2c", 0.25, 0.25, 0.6397]]}}, "values": {"volume_Å3_per_atom": 16.72, "density_g_per_cm3": 12.16, "formation_energy_eV_per_atom": -0.456, "band_gap_eV": 0.0, "magnetic_order": "none"}, "notes_on_the_results": {"notes": ["Relaxed TiAu: space group P4/nmm, 4 atoms in the primitive cell, 16.72 Å³ per atom, 12.16 g/cm³", "Neighbours: Ti has 6 Au (4 at 2.71, 1 at 3.04 and 1 at 3.07 Å) and 8 Ti (4 at 2.87 and 4 at 3.31 Å). Au has 6 Ti (4 at 2.71, 1 at 3.04 and 1 at 3.07 Å) and 4 Au at 2.89 Å.", "Formation energy: −0.456 eV per atom, from ω-Ti (space group P6/mmm, ferrimagnetic in the lowest state that our search found in r²SCANh, unlike the real metal; r²SCANh puts this form 41 meV per atom lower than hcp Ti) and fcc Au (space group Fm-3m).", "Magnetism: no moments. No lower state with moments came from a search in r²SCAN, or from a start with high spins in r²SCANh.", "r²SCAN had relaxed the crystal to 16.83 Å³ per atom.", "Band gap (r²SCANh): none, so it is a metal."]}, "run_times": {"this_calculation": ["r²SCAN single point, 6 runs (4 atoms): from 3 s (486 k-points, light settings) to 15 s (3,150 k-points) on 4 vCPUs, summing to 39 s.", "r²SCAN relaxation (4 atoms, 512 k-points, 7 steps): 6 s on 4 vCPUs (AMD EPYC).", "r²SCAN relaxation (4 atoms, 3,150 k-points, 6 steps): 10 s on 16 vCPUs (AMD EPYC).", "r²SCANh single point, 3 runs (4 atoms, 432 k-points): from 1.7 min to 2.9 min (spin-polarised) on 16 vCPUs, summing to 6.8 min.", "r²SCANh relaxation (4 atoms, 432 k-points, 5 steps): 3.5 min on 16 vCPUs (Intel Xeon).", "Together these used 2.8 vCPU-hours."]}}